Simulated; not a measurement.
{"formula": "BaTi4(PO4)6", "space_group": "R-3", "property": "Seebeck coefficient against doping and temperature", "of": {"carriers": "holes"}, "method": {"name": "Boltzmann equation at a constant relaxation time, on HSE06's bands with spin–orbit coupling, as our own script fitted them to its levels and r²SCAN's", "program": "The DFT code and BoltzTraP2 26.3.1", "known_error": "In our only tests with gaps over 1 eV in r²SCAN, on three oxides and TiCoSb, whose gaps reach 2.2 eV, it fell short of all 14 measured coefficients, typically by a third."}, "notes": ["BoltzTraP2 interpolated the bands from 18 k-points that symmetry leaves distinct, and misses further points near the edges by about 6 meV.", "Each mass is that of one parabolic band with as many holes and the same conductivity or Seebeck coefficient.", "The values without an axis are for grains of all orientations side by side.", "While one sign of carrier conducts, the coefficient depends on how the relaxation time changes with energy, and not on its length. The second set of values has scattering in proportion to the density of states, which in doped crystals missed measurements by more, nearly always falling short, and sometimes had the wrong sign.", "Doping only moves the Fermi level in the static crystal's bands, which is crude at 10²¹ per cm³. Phonon drag and polarons are left out, and whether the crystal can be so doped or so heated isn't calculated.", "The remaining notes are on the crystal's structure and ground state.", "In a wide-gap oxide of Ti, V, Nb, Ta, Mo or W, the gap in r²SCAN is typically 0 to 15% below the measured edge of absorption, by our tests."], "caution": "Some of these results are doubtful; see the notes after them.", "structure": {"cell": {"a": 8.296, "c": 23.272}, "sites": [["Ba", "3a", 0, 0, 0], ["Ti", "6c", 0, 0, 0.151], ["Ti", "6c", 0, 0, 0.3521], ["P", "18f", 0.0002, 0.283, 0.7488], ["O", "18f", 0.0091, 0.1893, 0.0954], ["O", "18f", 0.0324, 0.8304, 0.1961], ["O", "18f", 0.0668, 0.2156, 0.3971], ["O", "18f", 0.0797, 0.2203, 0.6997]], "relaxed_in": "r²SCAN", "starting_structure": "a calculated one from the Materials Cloud three-dimensional crystals database, as copied in the data set Massive Atomic Diversity"}, "values": {"net_doping_per_cm3": [1e+18, 1e+19, 1e+20, 1e+21], "seebeck_coefficient_microvolt_per_K": {"300 K": [773, 575, 376, 176], "600 K": [819, 621, 422, 223], "900 K": [855, 656, 458, 260]}, "seebeck_coefficient_with_scattering_by_density_of_states_microvolt_per_K": {"300 K": [790, 592, 394, 198], "600 K": [829, 631, 432, 232], "900 K": [859, 661, 462, 263]}, "seebeck_coefficient_by_axis_microvolt_per_K": {"a": {"300 K": [774, 575, 377, 177], "600 K": [824, 626, 427, 228], "900 K": [862, 664, 465, 268]}, "c": {"300 K": [773, 575, 376, 175], "600 K": [813, 615, 416, 216], "900 K": [844, 646, 448, 249]}}, "conductivity_over_relaxation_time_1e18_per_ohm_m_s": {"300 K": [0.0017, 0.017, 0.16, 1.5], "600 K": [0.0011, 0.011, 0.11, 0.99], "900 K": [0.00082, 0.0082, 0.082, 0.78]}, "conductivity_over_relaxation_time_by_axis_1e18_per_ohm_m_s": {"a": {"300 K": [0.0014, 0.014, 0.14, 1.2], "600 K": [0.00092, 0.0092, 0.091, 0.86], "900 K": [0.00073, 0.0073, 0.072, 0.69]}, "c": {"300 K": [0.0022, 0.022, 0.21, 1.9], "600 K": [0.0014, 0.014, 0.14, 1.3], "900 K": [0.001, 0.01, 0.1, 0.95]}}, "fermi_level_below_the_valence_band_top_eV": {"300 K": [-0.2, -0.14, -0.08, -0.01], "600 K": [-0.43, -0.31, -0.19, -0.06], "900 K": [-0.67, -0.49, -0.31, -0.13]}, "conductivity_mass_in_electron_masses": {"300 K": [17, 17, 17, 19], "600 K": [26, 26, 27, 28], "900 K": [34, 34, 35, 36]}, "seebeck_mass_in_electron_masses": {"300 K": [8.7, 8.7, 8.6, 7.8], "600 K": [6.2, 6.2, 6.2, 5.8], "900 K": [5.5, 5.5, 5.5, 5.3]}, "highest_power_factor_over_relaxation_time_1e10_W_per_m_K2_s": {"300 K": 4.6, "600 K": 4.9, "900 K": 5.3}, "doping_at_that_power_factor_per_cm3": {"300 K": 8e+20, "600 K": 1e+21, "900 K": 1e+21}, "seebeck_coefficient_at_that_power_factor_microvolt_per_K": {"300 K": 196, "600 K": 223, "900 K": 260}, "gap_of_these_bands_eV": 4.65}, "ground_state": {"method": "r²SCAN", "program": "dft", "energy_above_hull_meV_per_atom": 0, "magnetic_order": "none"}, "notes_on_the_results": {"notes": ["The holes are so heavy that they may hop rather than move in bands, which the calculation assumes.", "The bands are r²SCAN's, corrected by a fit to HSE06's own levels at 20 k-points. Near the edges the fit misses a point that is left out of it by about 2 meV, on average.", "The bands have a gap of 4.65 eV, against a gap of 3.36 eV in r²SCAN with spin–orbit coupling.", "Within 0.3 eV of their top, the valence bands have maxima at the zone-boundary point k = (0, 0.5, 1) (one valley), at Γ (one valley, 0.01 eV lower), at Γ (one valley, 0.08 eV lower), at a point near k = (0.32, 0.32, 0) (2 valleys, 0.18 eV lower) and further off at other points. Here k is in the reciprocal axes of the conventional cell. Valleys with a barrier of under 15 meV between them count as one.", "The highest power factor is sought among the dopings of 10¹⁷ to 10²¹ per cm³ that give the coefficient the carriers' own sign, and leave the Fermi level within 0.5 eV of the gap. At 600 and 900 K it is still rising at one of those limits."]}, "run_times": {"this_property": ["r²SCAN+SOC single point with band energies, 3 runs (35 atoms, 25 k-points): from 14 s (bands at 4 k-points) to 48 s (bands at 40 k-points) on 16 vCPUs (AMD EPYC), summing to 88 s.", "Gaussian-process model of a hybrid's correction to the bands, 2 runs: 1 to 2 s each on 4 vCPUs (AMD EPYC).", "HSE06+SOC single point with band energies, 2 runs (35 atoms, 2×2×2 k-mesh, bands at 8 k-points, light settings): 2.8 to 2.9 min each on 32 vCPUs (AMD EPYC).", "BoltzTraP2, band interpolation and Boltzmann transport (35 atoms, 29 bands, 18 irreducible k-points): 6 s on 4 vCPUs (AMD EPYC).", "BoltzTraP2, band interpolation and search for valleys (35 atoms, 29 bands, 18 irreducible k-points): 3 s on 4 vCPUs (AMD EPYC).", "Together these used 3.4 vCPU-hours."]}}